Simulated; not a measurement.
{"material": "amorphous La₂O₃", "defect": "interstitial Mg", "method": "These results are calculated by density functional theory, in the hybrid HSE06 unless a key names another functional. The film is modelled by 6 periodic cells, with no surface, which were chosen from 9 for a low energy and a wide gap. First the learned potential PET-MAD-S 1.6 quenched them from the melt at about 400 K/ps, with springs to keep hot anions from pairing. r²SCAN then aged each by keeping whichever of over 100 local disturbances lowered it, and r²SCAN+rVV10 relaxed it to zero stress. Plain r²SCAN then relaxed its atoms once more. Each site is a random hollow of a cell. The film only relaxes about the defect, and isn't melted or annealed with it, so an impurity that was there during growth may be bonded otherwise. The search can move the defect by a bond or more, and to another place at each charge. Our plane-wave PAW DFT code relaxed each charge at fixed volume and spin, first in r²SCAN (500 eV) from distorted starts and from the neighbouring charges' structures, and then in HSE06 (450 eV) from the best of those, at Γ. Spin–orbit coupling and zero-point motion are left out. Charged cells have Kumagai and Oba's correction, and vertical levels that of Gake et al., both in our own code, with the film's dielectric constants from perturbation theory in r²SCAN, at Γ in one to three of its cells.", "known_error": "In our tests, mostly on vacancies, H and main-group guests in oxides and nitrides, a site's thermodynamic level in HSE06 moved by 0.05 eV in VASP at the same structures (root mean square), by 0.2 in a cell four times as large, and by 0.2 with 60% more starts, which moved a mean of six sites by 0.1. Most hardly moved, and a few by 1 eV or more. Those starts moved HSE06's vertical levels by 0.4 eV, and formation energies in both HSE06 and r²SCAN by 0.2, apart from two sites in Si₃N₄. Where we compared them, HSE06's gaps of such cells lay from about 1.5 eV under measured ones (SiO₂ and AlN) to about 1 over (Nb₂O₅), so whether a level near an edge is in a real film's gap isn't settled.", "check_against_measurements": "In HSE06, eleven vertical levels in amorphous oxides were 0.9 eV from measured absorption, photoemission and detrapping energies (root mean square), which misses our bar of 0.6, though an absorption also has the attraction that these leave out. The error in a change was 1.2 eV, against 2.1 for predicting none. HSE06's thermodynamic levels in two silicate glasses failed against redox potentials in melts: under 80% of pairs were in order, and changes were worse than predicting none. A melt compensates each charge and these cells don't, and the errors follow the defect's charge, by about 1 eV for each unit.", "definitions": "A level is the Fermi level at which two relaxed charges are equal in energy, whatever barrier lies between them. A vertical level keeps the atoms of its first charge, and has no attraction between electron and hole. Each method's edges are its own highest filled and lowest empty levels of the same cell with nothing added. They can be tail states, and they and the film's own traps can lie on the miscoordinated atoms that a fast quench leaves. U is the level at which a charge gains an electron less that at which it loses one. It is given only at sites where every carrier is on or beside the defect, and the spin on the Mg changes in both steps with no bond between anions made or broken, so its mean needn't be the difference of the mean levels. A carrier counts as spread if under about half of it lies in a sphere of 15 atoms' volume. So small a cell can't hold a shallow, hydrogen-like state. A state with no unpaired electron is spin-restricted. Each method has its own state of each charge, which is the lowest that it found, except that one with a spread carrier has to be 0.7 eV lower to count, and one with a carrier trapped elsewhere 0.5 eV. Charges that weren't tried can be lower, as the film itself can trap further carriers. A bond is any contact within 0.45 Å of the covalent radii's sum that no third atom bridges at over 80°. Formation energies have the Fermi level at the method's own valence edge, and exchange atoms with hcp Mg. They leave out what the glass itself gained, where undoing the defect shows a gain. If the Mg held all the change, its formal valence would be the charge. An atom's spin or share is that in its Voronoi cell.", "charges_tried": ["+2", "+1", "0"], "site": "6 of 6", "place_angstrom": [9.97, 6.68, 9.03], "the_host_cells_atoms_by_number_of_bonds_in_r2scan": {"La": {"5": 3, "6": 23, "7": 14, "8": 2}, "O": {"3": 3, "4": 44, "5": 16}}, "structure_before_relaxing_made_from_the_r2scan_host": {"lattice_angstrom": [[11.763, 0.133, 0.508], [0.148, 12.619, -0.641], [0.507, -0.644, 12.442]], "positions_angstrom": {"La1": [4.9, 6.65, 0.11], "La2": [3.25, 6.05, 3.95], "La3": [11.26, 0.66, 9.32], "La4": [10.27, 8.8, 2.62], "La5": [2.39, 3.33, 6.77], "La6": [8.41, 4.09, 10.87], "La7": [2.24, -0.14, 11.68], "La8": [8.56, 5.63, 2.0], "La9": [11.44, 1.19, 5.77], "La10": [11.15, 10.33, 11.17], "La11": [7.39, 9.09, 0.15], "La12": [10.57, 4.49, 8.13], "La13": [5.77, 4.69, 7.75], "La14": [5.37, 11.52, 13.13], "La15": [9.02, 0.75, 11.76], "La16": [5.88, 3.0, 1.33], "La17": [10.83, 2.67, 1.48], "La18": [8.22, 11.24, 5.18], "La19": [4.63, 0.29, 8.05], "La20": [3.09, 0.0, 4.68], "La21": [10.42, 10.08, 7.62], "La22": [5.29, 2.91, 4.64], "La23": [7.67, 7.21, 9.2], "La24": [2.41, 2.78, 2.23], "La25": [2.46, 9.59, 0.31], "La26": [1.73, 9.49, 4.25], "La27": [8.2, 12.56, 1.99], "La28": [4.46, 2.84, 10.71], "La29": [0.79, 7.15, 7.1], "La30": [11.17, 6.83, 11.3], "La31": [8.42, 7.64, 5.76], "La32": [1.03, 3.37, 10.28], "La33": [7.15, 10.84, 9.11], "La34": [8.69, 2.94, 4.54], "La35": [11.38, 5.59, 4.7], "La36": [5.13, 8.79, 6.54], "La37": [3.19, 6.36, 9.71], "La38": [1.31, 6.09, 0.81], "La39": [11.7, 11.97, 2.15], "La40": [7.97, 1.79, 7.76], "La41": [2.54, 10.24, 7.99], "La42": [5.28, 9.07, 2.79], "O43": [1.47, 4.91, 2.9], "O44": [10.33, 1.34, 3.71], "O45": [7.55, 0.8, 4.77], "O46": [3.27, 7.17, 1.8], "O47": [4.41, 1.22, 3.04], "O48": [1.11, 7.24, 4.57], "O49": [9.79, 9.48, 5.41], "O50": [9.73, 9.42, 0.28], "O51": [0.74, 4.85, 6.16], "O52": [6.69, 0.79, 0.65], "O53": [1.86, 7.25, 11.5], "O54": [3.02, 7.94, 7.86], "O55": [6.02, 2.31, 9.01], "O56": [9.95, 2.95, 6.5], "O57": [3.56, 10.74, 2.41], "O58": [0.97, 1.09, 1.41], "O59": [6.95, 3.37, 6.25], "O60": [11.13, 8.57, 9.47], "O61": [6.77, 7.31, 1.73], "O62": [8.06, 9.31, 7.71], "O63": [3.36, 11.28, 6.01], "O64": [6.32, 3.8, 12.03], "O65": [1.75, 2.03, 4.67], "O66": [10.68, 6.77, 1.2], "O67": [4.11, 1.57, 6.24], "O68": [8.5, 3.43, 0.53], "O69": [10.13, 4.22, 3.13], "O70": [8.18, 4.81, 8.68], "O71": [12.67, 11.51, 9.62], "O72": [6.72, 9.39, 4.86], "O73": [3.74, 2.07, 0.28], "O74": [3.93, 10.87, 11.56], "O75": [0.88, 9.51, 6.49], "O76": [3.46, 4.86, 11.63], "O77": [0.66, 9.4, 2.09], "O78": [10.22, 12.44, 6.68], "O79": [3.91, 8.33, 4.59], "O80": [7.13, 3.88, 3.13], "O81": [4.99, 10.53, 8.24], "O82": [4.28, 4.15, 2.76], "O83": [9.38, 6.87, 3.82], "O84": [7.45, 9.13, 10.51], "O85": [1.0, 11.84, 3.81], "O86": [10.2, 6.61, 6.96], "O87": [9.74, 0.25, 0.97], "O88": [6.65, 10.83, 1.75], "O89": [8.63, 6.46, 11.32], "O90": [9.62, 11.54, 9.63], "O91": [4.85, 8.98, 0.29], "O92": [0.86, 3.81, 0.19], "O93": [3.5, 4.12, 8.79], "O94": [6.42, 6.92, 7.04], "O95": [0.72, 11.12, -0.45], "O96": [9.54, 11.03, 2.99], "O97": [9.22, 2.01, 9.71], "O98": [11.63, 1.48, 11.48], "O99": [3.16, 1.04, 9.76], "O100": [0.98, 5.73, 9.03], "O101": [10.74, 4.51, 10.67], "O102": [6.94, -0.33, 7.74], "O103": [5.66, 6.17, 9.94], "O104": [4.16, 4.63, 5.79], "O105": [12.28, 2.61, 8.56], "Mg106": [9.97, 6.68, 9.03]}}, "gap_in_hse06_ev": 4.62, "gap_in_r2scan_ev": 3.64, "levels": [{"charges": "+2/+1", "above_valence_edge_in_hse06_ev": 3.85, "below_conduction_edge_in_hse06_ev": 0.78, "above_valence_edge_in_r2scan_ev": 3.04, "notes_on_hse06": ["Here a carrier lies mainly on the film's atoms beyond the defect's first neighbours at charge +1, in a trap that the film has anyway or that the defect made."]}, {"charges": "+1/0", "above_valence_edge_in_hse06_ev": 4.77, "below_conduction_edge_in_hse06_ev": -0.15, "above_valence_edge_in_r2scan_ev": 3.98, "notes_on_hse06": ["Here it lies above the conduction edge, so charge 0 is at best metastable.", "Here a carrier lies mainly on the film's atoms beyond the defect's first neighbours at charge +1, in a trap that the film has anyway or that the defect made."]}], "vertical_levels": [{"from_charge": "0", "to_charge": "+1", "above_valence_edge_in_hse06_ev": 2.71, "below_conduction_edge_in_hse06_ev": 1.92}], "states_in_hse06": [{"charge": "+2", "unpaired_electrons": 0, "lowest_of_the_charges_tried_at_fermi_levels": "below 3.85 eV", "formation_energy_in_r2scan_ev": -6.38, "correction_included_in_hse06_ev": 0.38, "bonds_of_the_added_Mg": "O at 1.97, O at 1.97, O at 1.99, O at 2.04 Å", "unpaired_electrons_tried_in_either_method": [0], "starts": {"HSE06": 1, "r²SCAN": 13}, "largest_force_ev_per_angstrom": 0.03, "relaxed_positions_of_atoms_that_moved_over_0.15_angstrom": {"La1": [4.72, 6.52, 0.07], "La3": [11.39, 0.81, 9.48], "La6": [8.48, 4.46, 10.91], "La8": [8.62, 5.6, 2.16], "La9": [11.49, 1.34, 5.76], "La10": [11.07, 10.53, 11.15], "La11": [7.41, 9.01, -0.18], "La12": [10.76, 4.43, 8.3], "La13": [5.95, 4.96, 7.58], "La15": [8.59, 0.98, 11.57], "La16": [5.93, 3.18, 1.4], "La17": [10.7, 2.58, 1.48], "La18": [8.07, 11.32, 4.8], "La19": [4.8, 0.11, 7.95], "La21": [10.6, 10.45, 7.36], "La23": [5.07, 8.93, 10.22], "La25": [2.26, 9.54, 0.42], "La27": [8.17, 12.49, 1.7], "La28": [4.69, 2.49, 10.65], "La30": [11.31, 6.95, 11.36], "La31": [8.49, 7.79, 5.91], "La32": [1.09, 3.41, 10.58], "La33": [7.5, 11.08, 8.85], "La36": [5.1, 8.86, 6.32], "La37": [3.13, 6.05, 9.68], "La40": [8.09, 1.92, 7.98], "La42": [5.25, 9.06, 2.59], "O45": [7.32, 0.89, 4.31], "O47": [4.23, 1.16, 2.98], "O49": [9.72, 9.72, 5.37], "O50": [9.64, 9.49, 0.19], "O52": [6.54, 0.98, 0.79], "O53": [1.95, 7.13, 11.54], "O54": [3.1, 8.07, 8.16], "O55": [6.63, 1.1, 9.8], "O56": [9.99, 3.1, 6.5], "O59": [6.87, 3.18, 6.33], "O61": [6.85, 7.21, 1.29], "O62": [8.57, 9.23, 7.94], "O63": [3.59, 11.15, 5.99], "O70": [7.81, 4.21, 8.79], "O73": [3.57, 1.97, 0.18], "O74": [3.87, 10.6, 11.42], "O76": [3.28, 4.55, 11.56], "O78": [10.49, 12.73, 6.77], "O80": [7.13, 4.0, 3.22], "O81": [5.21, 10.38, 8.27], "O83": [9.43, 6.91, 3.97], "O84": [7.03, 9.91, 10.76], "O86": [10.15, 6.71, 7.4], "O87": [9.54, 0.45, 0.69], "O88": [6.58, 10.76, 1.56], "O89": [8.94, 6.86, 10.64], "O90": [9.69, 11.8, 9.55], "O91": [4.73, 8.93, 0.11], "O92": [0.67, 3.89, 0.48], "O93": [3.96, 3.96, 8.71], "O94": [6.41, 7.03, 6.7], "O96": [9.55, 11.05, 2.84], "O97": [9.52, 2.28, 9.79], "O98": [12.07, 1.48, 11.6], "O99": [3.37, 0.75, 9.67], "O101": [10.84, 4.64, 10.94], "O102": [7.12, -0.37, 7.39], "O103": [5.32, 6.6, 10.25], "O105": [12.44, 2.75, 8.74], "Mg106": [9.42, 7.78, 8.97]}}, {"charge": "+1", "unpaired_electrons": 1, "carriers": "some trapped elsewhere in the film", "lowest_of_the_charges_tried_at_fermi_levels": "above 3.85 eV", "formation_energy_in_r2scan_ev": -3.34, "correction_included_in_hse06_ev": 0.18, "bonds_of_the_added_Mg": "O at 1.98, O at 1.98, O at 1.99, O at 2.04 Å", "atoms_with_most_spin": [{"atom": "La3", "spin": 0.22, "from_the_added_atom_angstrom": 6.0, "bonds": "O at 2.31, O at 2.33, O at 2.39, O at 2.43, O at 2.57, O at 2.79 Å"}, {"atom": "La9", "spin": 0.16, "from_the_added_atom_angstrom": 7.5, "bonds": "O at 2.33, O at 2.40, O at 2.41, O at 2.42, O at 2.44 Å"}], "other_minima": [{"uncorrected_energy_over_this_in_hse06_ev": 0.37, "unpaired_electrons": 1}], "unpaired_electrons_tried_in_either_method": [1], "starts": {"HSE06": 2, "r²SCAN": 24}, "largest_force_ev_per_angstrom": 0.024, "relaxed_positions_of_atoms_that_moved_over_0.15_angstrom": {"La1": [4.7, 6.55, 0.07], "La3": [11.43, 0.81, 9.43], "La6": [8.45, 4.49, 10.89], "La8": [8.63, 5.6, 2.15], "La10": [11.07, 10.54, 11.13], "La11": [7.39, 9.02, -0.21], "La12": [10.73, 4.45, 8.31], "La13": [5.93, 4.97, 7.54], "La15": [8.64, 1.01, 11.55], "La16": [5.93, 3.19, 1.38], "La17": [10.7, 2.57, 1.49], "La18": [8.2, 11.42, 4.9], "La19": [4.72, 0.11, 7.95], "La21": [10.64, 10.48, 7.32], "La22": [5.29, 2.76, 4.64], "La23": [5.02, 8.96, 10.2], "La25": [2.25, 9.54, 0.41], "La26": [1.77, 9.37, 4.16], "La27": [8.15, 12.48, 1.69], "La28": [4.68, 2.52, 10.66], "La30": [11.3, 6.97, 11.36], "La31": [8.5, 7.82, 5.89], "La32": [1.05, 3.43, 10.59], "La33": [7.49, 11.12, 8.84], "La35": [11.41, 5.46, 4.82], "La36": [5.15, 8.94, 6.27], "La37": [3.11, 6.05, 9.67], "La38": [1.21, 6.07, 0.94], "La40": [8.06, 1.9, 7.97], "La41": [2.51, 10.36, 7.88], "La42": [5.27, 9.09, 2.57], "O45": [7.35, 0.87, 4.33], "O47": [4.21, 1.15, 3.02], "O49": [9.83, 9.69, 5.34], "O50": [9.61, 9.5, 0.18], "O52": [6.55, 1.0, 0.77], "O53": [1.95, 7.12, 11.55], "O54": [3.07, 8.1, 8.19], "O55": [6.67, 1.11, 9.84], "O56": [10.05, 3.15, 6.46], "O59": [6.88, 3.2, 6.31], "O61": [6.85, 7.22, 1.27], "O62": [8.6, 9.3, 7.89], "O63": [3.69, 11.06, 5.91], "O68": [8.44, 3.58, 0.51], "O70": [7.78, 4.24, 8.77], "O72": [6.81, 9.48, 4.74], "O73": [3.61, 1.98, 0.22], "O74": [3.87, 10.63, 11.43], "O76": [3.28, 4.55, 11.56], "O78": [10.06, 12.68, 6.57], "O79": [3.95, 8.29, 4.43], "O81": [5.17, 10.42, 8.29], "O83": [9.44, 6.89, 3.97], "O84": [7.03, 9.88, 10.69], "O86": [10.15, 6.73, 7.39], "O87": [9.54, 0.44, 0.7], "O88": [6.55, 10.78, 1.49], "O89": [8.92, 6.88, 10.6], "O90": [9.71, 11.83, 9.52], "O91": [4.71, 8.94, 0.1], "O92": [0.66, 3.87, 0.49], "O93": [3.95, 3.97, 8.7], "O94": [6.41, 7.06, 6.69], "O96": [9.53, 11.05, 2.84], "O97": [9.53, 2.3, 9.73], "O98": [12.02, 1.48, 11.56], "O99": [3.36, 0.82, 9.73], "O101": [10.79, 4.67, 10.96], "O102": [6.94, -0.35, 7.4], "O103": [5.29, 6.62, 10.24], "O105": [12.4, 2.83, 8.82], "Mg106": [9.42, 7.83, 8.94]}}, {"charge": "0", "unpaired_electrons": 0, "carriers": "on or beside the defect", "formation_energy_in_r2scan_ev": 0.63, "bonds_of_the_added_Mg": "O at 2.02, O at 2.04, O at 2.13, La at 3.52, La at 3.80 Å", "other_minima": [{"uncorrected_energy_over_this_in_hse06_ev": -0.42, "unpaired_electrons": 2, "carriers": "some trapped elsewhere in the film"}], "unpaired_electrons_tried_in_either_method": [0, 2], "starts": {"HSE06": 2, "r²SCAN": 36}, "largest_force_ev_per_angstrom": 0.035, "relaxed_positions_of_atoms_that_moved_over_0.15_angstrom": {"La1": [4.58, 6.27, 0.53], "La2": [3.25, 5.81, 4.15], "La3": [11.6, 0.73, 9.37], "La4": [10.27, 8.78, 3.14], "La5": [2.59, 3.52, 7.0], "La6": [8.16, 4.71, 10.87], "La7": [2.23, 0.01, 11.73], "La8": [8.5, 5.67, 2.2], "La9": [11.66, 1.43, 5.77], "La10": [11.05, 10.51, 11.11], "La12": [10.58, 4.28, 8.36], "La13": [6.16, 4.85, 7.64], "La14": [5.41, 11.53, 12.79], "La15": [8.89, 1.11, 11.63], "La16": [5.95, 3.0, 1.49], "La17": [10.7, 2.66, 1.64], "La18": [8.26, 11.43, 5.08], "La19": [4.53, -0.12, 7.83], "La20": [3.1, -0.05, 4.42], "La21": [10.79, 10.32, 7.44], "La22": [5.41, 2.54, 4.83], "La23": [6.07, 8.0, 9.61], "La25": [2.36, 9.4, 0.28], "La26": [1.66, 9.34, 4.07], "La27": [8.2, 12.4, 1.74], "La28": [4.8, 2.46, 10.65], "La29": [0.98, 7.11, 7.44], "La30": [10.99, 6.95, 11.77], "La31": [8.29, 7.89, 6.09], "La32": [0.98, 3.6, 10.73], "La33": [7.47, 11.15, 9.1], "La35": [11.26, 5.55, 4.95], "La36": [4.74, 8.93, 6.42], "La37": [3.38, 5.91, 9.94], "La38": [0.97, 6.27, 1.36], "La40": [8.14, 1.66, 8.1], "La41": [2.85, 9.91, 9.35], "La42": [5.25, 9.28, 2.99], "O43": [1.43, 4.8, 3.14], "O45": [7.41, 0.74, 4.42], "O46": [3.0, 7.49, 1.75], "O47": [4.44, 1.32, 2.89], "O48": [0.35, 7.44, 3.61], "O49": [9.77, 9.62, 5.47], "O50": [9.5, 9.66, 0.19], "O51": [1.55, 5.45, 5.88], "O53": [1.58, 6.72, 11.57], "O54": [3.2, 7.87, 8.35], "O55": [6.96, 1.11, 10.05], "O56": [10.35, 3.48, 6.14], "O57": [3.59, 10.74, 2.03], "O59": [7.03, 2.94, 6.42], "O60": [11.29, 8.52, 9.59], "O61": [6.1, 7.66, 1.74], "O62": [8.66, 9.32, 8.08], "O63": [3.9, 11.02, 5.5], "O65": [1.88, 2.02, 4.41], "O66": [10.5, 6.98, 1.61], "O67": [3.99, 1.4, 6.24], "O68": [8.56, 3.51, 0.69], "O69": [10.06, 4.29, 3.26], "O70": [8.22, 4.13, 8.59], "O71": [12.77, 11.32, 9.4], "O73": [3.64, 1.83, 0.15], "O74": [3.86, 10.67, 11.31], "O75": [0.93, 9.14, 6.27], "O76": [3.4, 4.24, 11.48], "O77": [0.58, 9.59, 1.93], "O78": [10.19, 12.64, 6.59], "O79": [3.69, 8.11, 4.55], "O80": [7.06, 3.85, 3.34], "O81": [5.01, 10.29, 8.35], "O82": [4.2, 4.54, 2.26], "O83": [9.09, 6.87, 4.2], "O84": [6.94, 9.82, 10.89], "O86": [10.39, 6.62, 7.39], "O87": [9.72, 0.39, 0.84], "O88": [6.52, 10.73, 1.57], "O89": [8.7, 6.15, 12.53], "O90": [9.75, 11.82, 9.56], "O91": [4.0, 8.22, -1.07], "O92": [0.56, 4.07, 0.52], "O93": [4.29, 3.84, 8.64], "O94": [6.26, 7.26, 7.27], "O95": [0.74, 11.06, -0.66], "O97": [9.82, 2.18, 9.64], "O98": [12.07, 1.52, 11.5], "O99": [3.37, 0.78, 9.69], "O100": [1.52, 5.0, 8.72], "O101": [10.73, 4.86, 10.72], "O102": [6.89, -0.4, 7.6], "O103": [6.05, 5.74, 9.92], "O104": [4.42, 4.47, 5.69], "O105": [12.35, 2.42, 7.99], "Mg106": [9.53, 7.72, 9.01]}}]}